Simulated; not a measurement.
{"formula": "Ca3SnTe4", "space_group": "P4/mmm", "property": "band gap under pressure", "method": {"name": "r²SCAN+rVV10, from cells of slightly less and more volume with the shape and atoms relaxed, at 0 K", "program": "dft", "known_error": "In our tests of r²SCAN on nine mostly stiff crystals without moments, the gap's dE/d ln V was on average 1.0 eV from the measured one and its dE/dP 7 meV per GPa, though a soft crystal's error per GPa can be many times that."}, "notes": ["The slopes leave out spin–orbit coupling, which can change them.", "The remaining notes are on the crystal's structure and ground state.", "Without spin–orbit coupling, a narrow gap in r²SCAN+rVV10 of a compound of Sb, Te, Hg or Tl can be too wide as well as too narrow.", "With spin–orbit coupling a gap in r²SCAN+rVV10 is usually too narrow, so it needn't be nearer the real one than the gap without."], "structure": {"cell": {"a": 4.486, "c": 12.738}, "sites": [["Ca", "1a", 0, 0, 0], ["Ca", "2h", 0.5, 0.5, 0.2498], ["Sn", "1b", 0, 0, 0.5], ["Te", "1c", 0.5, 0.5, 0], ["Te", "1d", 0.5, 0.5, 0.5], ["Te", "2g", 0, 0, 0.2499]], "relaxed_in": "r²SCAN+rVV10", "starting_structure": "a calculated one, made by putting other elements into a structure from the Materials Project or the Crystallography Open Database and relaxing it with the learned potential PET-OMat"}, "values": {"gap_slope_with_pressure_meV_per_GPa": -43.1, "gap_slope_with_log_volume_eV": 1.85, "least_direct_gap_slope_with_log_volume_eV": 1.85, "hydrostatic_bulk_modulus_GPa": 42.8}, "ground_state": {"method": "r²SCAN+rVV10", "program": "dft", "energy_above_hull_meV_per_atom": 12, "band_gap_eV": 0.8, "band_gap_with_spin_orbit_eV": 0.66, "magnetic_order": "none"}, "notes_on_the_results": {"notes": ["With 2% less and more volume (steps of 0.02 in ln V), and the shape and atoms relaxed, the pressure changes by +0.89 and −0.82 GPa, which is a bulk modulus of 42.8 GPa. Each 1% of volume changes a by 0.33% and c by 0.34%.", "The r²SCAN+rVV10 gap changes by −38 meV when squeezed and by +36 meV when stretched, so dE/d ln V is 1.85 eV and dE/dP is −43.1 meV per GPa.", "The gap stays direct, so the least direct gap has nearly the same slope."]}, "run_times": {"this_property": ["r²SCAN+rVV10 relaxation in a fixed cell, 5 runs (8 atoms, 144 k-points): from 8 s (2 steps) to 12 s (3 steps) on 16 vCPUs (AMD EPYC), summing to 50 s.", "r²SCAN+rVV10 single point with band energies, 3 runs (8 atoms, 100 k-points, bands at 30 k-points): 11 to 17 s each on 4 vCPUs (AMD EPYC), summing to 41 s.", "Together these used 16 vCPU-minutes."]}}